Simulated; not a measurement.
{"formula": "SrAgZn", "space_group": "Pnma", "property": "optical response and colour of a metal", "method": {"name": "r²SCAN", "program": "dft", "known_error": "In our tests on 21 metals, its reflectance near 633 nm missed the measured one by 4 percentage points in the median, but by 19 to 28 in copper, TiN and AuAl₂, and in an earlier test by 38 in VN."}, "notes": ["The spectrum is that of independent particles, without local fields or spin–orbit coupling. The free electrons' damping isn't calculated, but taken as 0.1 eV. The transitions between bands are smeared by 0.1 eV, and their lifetimes, which would smooth peaks and dips, are left out.", "A reflectance is a flat surface's at normal incidence, and the colour is that of its mirror reflection in daylight. They and ε are means over polarisations. The film is free-standing and has that mean ε, and the sunlight is AM1.5G. The sphere is far smaller than the wavelength, and a value for a range is a mean over photon energy.", "r²SCAN puts the filled d bands of Ag too high, so any transitions from them begin too low, in a true metal by some tenths of an eV.", "The lowest plasmon is taken as the first energy at which ε₁ rises through zero with an ε₂ under 2, or under 5 if that zero is sharp. The strongest peak of energy loss can lie far higher. Over 8 eV ε₁ often grazes zero, so the plasmon can be many eV wide, and another zero could have counted. Its energy hasn't been tested against measurement."], "values": {"unscreened_plasma_energy_of_free_electrons_eV": 4.51, "least_unscreened_plasma_energy_over_polarisations_eV": 3.51, "polarisation_of_plasmon_and_onset": "along b", "lowest_plasmon_eV": 8.55, "interband_onset_eV": null, "reflectance_percent": {"450 nm": 70, "550 nm": 68, "633 nm": 65, "650 nm": 65}, "permittivity_at_633_nm": {"ε1": -9.4, "ε2": 16}, "interband_ε2": {"0.5 eV": 73, "0.75 eV": 42, "1 eV": 23, "1.25 eV": 18, "1.5 eV": 19, "2 eV": 15, "3 eV": 4.8, "5 eV": 3.1}, "plasmonic_quality_−ε1/ε2_at_633_nm": 0.6, "colour_CIELAB": {"L*": 86, "a*": -2, "b*": -1, "C*": 3}, "sunlight_absorbed_by_an_opaque_piece_percent": 31, "daylight_through_a_10_nm_film_percent": 29, "width_of_hyperbolic_range_eV": 0.0, "absorption_of_a_small_sphere_in_water_um2_per_um3": {"400 to 700 nm": 27, "700 to 1350 nm": 5.8}, "mean_interband_ε2_from_800_to_2500_nm": 31}, "structure": {"cell": {"a": 7.786, "b": 4.766, "c": 7.919}, "sites": [["Sr", "4c", 0.0029, 0.25, 0.2015], ["Ag", "4c", 0.3097, 0.25, 0.9128], ["Zn", "4c", 0.1844, 0.25, 0.5829]], "relaxed_in": "r²SCAN", "starting_structure": "a calculated one from the Open Quantum Materials Database"}, "ground_state": {"method": "r²SCAN", "program": "dft", "energy_above_hull_meV_per_atom": 14, "magnetic_order": "none"}, "notes_on_the_results": {"notes": ["The free electrons' plasma energy is 4.51 eV (3.5 along a, 5.5 along b and 4.3 along c). The plasmon is given for light polarised along b, where the crystal conducts best. That polarisation's ε₁ first rises through zero at 4.67 eV, but with an ε₂ of 2.6 that is too damped to count as a plasmon. With such a loss a zero counts only if its width is under a fifth of its energy, and this one's width is 1.67 eV. The lowest zero that is sharp, or has little loss, is the plasmon at 8.55 eV. By axis, the lowest plasmons are: none under 8 eV (a zero at 4.84 eV is too damped) along a, none under 8 eV (a zero at 4.67 eV is too damped) along b and 4.78 eV along c.", "Up to 8 eV, the mean ε₂ of the transitions between bands has a local peak of 3.8 at 5.2 eV. For light polarised along b, the ε₂ of the transitions between bands is already over 1 at 0.3 eV, the lowest energy that is looked at, so no onset is given. A clear window, in which it stays under 1 just above the plasmon, is looked for only where the plasmon lies under 5 eV.", "At 633 nm, by axis, ε is −6.5 + 19i along a, −13 + 11i along b and −8.3 + 17i along c. Depending on the polarisation, it reflects 60% along a, 73% along b and 62% along c, a contrast of 13 points.", "Between 0.5 and 5 eV, a small sphere of it in water absorbs with its most prominent peak at 3.84 eV, where its cross-section for each volume is 138 μm² per μm³ and ε is −3.2 + 2.2i for the polarisation that absorbs most. The sphere's plasmon needs ε₁ near −3.5 and a small ε₂.", "From 7.50 eV to 7.68 eV, ε₁ is negative for one polarisation and positive for another, and that is the widest of several such stretches. But to count as hyperbolic it has to be larger in size than ε₂ in both, and no such range is 0.05 eV wide. Within that stretch it comes nearest at 7.60 eV, where ε is −0.09 + 2.0i along a, −0.27 + 1.8i along b and 0.02 + 1.8i along c."]}, "run_times": {"this_property": ["r²SCAN single point with independent-particle optics (12 atoms, 192 k-points, 96-point k-mesh for the optics, 186 bands, k·p interpolation between the k-points): 3.4 min on 4 vCPUs (Intel Xeon)."]}}